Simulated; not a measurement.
{"formula": "YZr2Pd9", "space_group": "P4/mmm", "property": "electric field gradients and quadrupole couplings", "method": {"name": "r²SCAN", "program": "our DFT code", "known_error": "In our tests on 74 crystals, 83 quadrupole couplings of various elements lay typically 10% from the measured ones, and within 25% four times in five, though small ones can be far off."}, "notes": ["The gradients are for atoms at rest. Vzz is the tensor's principal value of largest size. A coupling is the size of eQVzz/h, for the isotope's tabulated quadrupole moment Q (Stone, IAEA, INDC(NDS)-0833, 2021). A site's number counts its element's sites in the structure's order."], "caution": "Some of these results are doubtful; see the notes after them.", "values": {"sites": {"Y": {"Vzz_1e21_V_per_m2": null}, "Zr": {"Vzz_1e21_V_per_m2": null}, "Pd1": {"Vzz_1e21_V_per_m2": -10.6, "asymmetry": 0.0, "Vzz_axis": "along c", "isotope": "105Pd", "quadrupole_coupling_size_MHz": 169, "highest_NQR_line_MHz": 50.8}, "Pd2": {"Vzz_1e21_V_per_m2": -9.27, "asymmetry": 0.12, "Vzz_axis": "at right angles to c", "isotope": "105Pd", "quadrupole_coupling_size_MHz": 148, "highest_NQR_line_MHz": 44.3}, "Pd3": {"Vzz_1e21_V_per_m2": -9.43, "asymmetry": 0.0, "Vzz_axis": "along c", "isotope": "105Pd", "quadrupole_coupling_size_MHz": 151, "highest_NQR_line_MHz": 45.2}, "Pd4": {"Vzz_1e21_V_per_m2": -10.3, "asymmetry": 0.05, "Vzz_axis": "at right angles to c", "isotope": "105Pd", "quadrupole_coupling_size_MHz": 164, "highest_NQR_line_MHz": 49.1}}}, "structure": {"cell": {"a": 4.023, "c": 12.113}, "sites": [["Y", "1a", 0, 0, 0], ["Zr", "2g", 0, 0, 0.3337], ["Pd", "1c", 0.5, 0.5, 0], ["Pd", "2e", 0, 0.5, 0.5], ["Pd", "2h", 0.5, 0.5, 0.3374], ["Pd", "4i", 0, 0.5, 0.1748]], "relaxed_in": "r²SCAN", "starting_structure": "a calculated one from the Alexandria database"}, "ground_state": {"method": "r²SCAN", "program": "our DFT code", "energy_above_hull_meV_per_atom": 0, "magnetic_order": "none"}, "notes_on_the_results": {"notes": ["In 10²¹ V/m², Vzz comes out as +0.61 (asymmetry 0.00) at Y and −0.29 (asymmetry 0.00) at Zr. That isn't given as a value, since it changes much with the k-points.", "By Löwdin's projections, Pd1's d orbitals hold 9.36 electrons, and dxy + dx²−y² − (dxz + dyz)/2 − dz² is −0.02, with z along the axis of Vzz; Pd3's d orbitals hold 9.30 electrons, and dxy + dx²−y² − (dxz + dyz)/2 − dz² is −0.06, with z along the axis of Vzz; Pd4's d orbitals hold 9.32 electrons, and dxy + dx²−y² − (dxz + dyz)/2 − dz² is −0.05, with z along the axis of Vzz. These counts move charge from anions to cations, so they compare only between sites with like neighbours, and to about 0.03 electron. A positive imbalance makes Vzz more positive, but uneven p orbitals, which aren't counted, often outweigh it.", "The gradient at Pd1, Pd2, Pd3 and Pd4 is what is left of large parts that cancel. In our repeats of gradients over 0.3 × 10²¹ V/m² that passed our other checks, our DFT code's and VASP's sizes differed by over a quarter at 3 of 36 sites of Pd and 12 of 55 of Pt."]}, "run_times": {"this_property": ["Our DFT code, r²SCAN single point with electric field gradients (12 atoms, 968 k-points): 17 s on 16 vCPUs (Intel Xeon).", "Our DFT code, r²SCAN single point with electric field gradients (12 atoms, 432 k-points): 40 s on 4 vCPUs (Intel Xeon).", "Our DFT code, r²SCAN single point (12 atoms, 432 k-points): 56 s on 4 vCPUs (Intel Xeon).", "Together these used 11 vCPU-minutes."]}}